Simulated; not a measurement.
{"formula": "Sr2MnGe2O7", "space_group": "P-42_1m", "property": "altermagnetism and spin splitting", "method": {"name": "r²SCAN+U (U = 1.7 eV on Mn)", "program": "dft", "known_error": "Its classing of a given order agreed with a second analysis for all 137 antiferromagnets in our tests, and r²SCAN overstated the largest splitting by 40% in the one metal that we set against photoemission (Yang et al., arXiv:2405.12575)."}, "notes": ["These values belong to the calculated collinear order, which may well not be the real one, and another order would have others.", "The splittings leave out spin–orbit coupling, and are between each band and the same band of the other spin at its k-point. Bands are paired in order of energy, which understates a splitting where they cross.", "A mean splitting is over a k-mesh with points where symmetry allows no splitting, which in our tests made it typically 5% too low, and can hide most of a small one.", "The remaining notes are on the crystal's structure and ground state.", "In our tests on oxides of divalent Mn or Ni, the gap in r²SCAN with a U was mostly too narrow, by up to 1.8 eV.", "r²SCAN+U can choose the wrong magnetic order, or give one to a crystal that really has none."], "structure": {"cell": {"a": 8.295, "c": 5.319}, "sites": [["Sr", "4e", 0.1661, 0.6661, 0.4941], ["Mn", "2a", 0, 0, 0], ["Ge", "4e", 0.3591, 0.8591, 0.0564], ["O", "2c", 0, 0.5, 0.8127], ["O", "4e", 0.3614, 0.8614, 0.7326], ["O", "8f", 0.0806, 0.1843, 0.7834]], "relaxed_in": "r²SCAN+U (U = 1.7 eV on Mn)", "starting_structure": "a calculated one from the Materials Project"}, "values": {"is_altermagnet": true, "largest_spin_moment_within_a_sphere_μB": 4.04, "wave_type": "g", "mean_splitting_in_the_top_1_eV_of_filled_states_eV": 0.0, "mean_splitting_in_the_bottom_1_eV_of_empty_states_eV": 0.0, "largest_splitting_in_those_filled_states_eV": 0.004, "is_clearly_below_other_sorts_of_order": false, "best_other_order_less_best_altermagnet_meV_per_magnetic_atom": null}, "measured": ["Measured: ordered moment 3.99 μB (for Mn, 2.5 K, neutron powder diffraction)."], "ground_state": {"method": "r²SCAN+U", "program": "dft", "energy_above_hull_meV_per_atom": 0, "magnetic_order": "antiferromagnetic"}, "notes_on_the_results": {"notes": ["In the calculated order, spins are parallel out to 5.32 Å, and opposed in all of the Mn–Mn pairs at 5.87 Å and in all at 7.92 Å. The real crystal's pattern can be another.", "It is an altermagnet, of g-wave type. No translation or inversion takes one spin's atoms to the other's, but a twofold screw rotation does. So the two spins' bands are split, with a sign that changes across four surfaces through Γ. Of the orders that were searched, the best that isn't an altermagnet came out no higher than it. That compares the best order of each sort on the structure and k-points of the search's rougher runs, and so leaves out what each gains by relaxing. Some planes of its magnetic atoms lie 5.9 Å apart, and with the spins reversed in every other period across those it would be no altermagnet. With no atom moved, that order lies 1.1 meV per Mn higher."]}, "run_times": {"this_property": ["r²SCAN+U single point (24 atoms, 24 k-points, spin-polarised): 27 s on 4 vCPUs (AMD EPYC).", "r²SCAN+U single point (48 atoms, 12 k-points, spin-polarised): 23 s on 16 vCPUs (AMD EPYC).", "Together these used 7.9 vCPU-minutes."]}}